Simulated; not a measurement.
{"series": "A free film of monoclinic (P2₁/c) ZrO2 with (101) faces, at its crystal's own lattice, bare", "what_changes": "the thickness", "about": "These values are gathered from the members' own records, and the series may have further members that aren't given here. A pair of members is compared in the methods that have both. The methods disagree on it if two put it in opposite orders, each by more than any stated margin, and it's otherwise too close to tell if one is within that margin. Signs are counted likewise. A percentage is null where the mean size is within the margin. Agreement between methods doesn't show that they're right.", "quantities": [{"quantity": "the mean surface energy of its two faces, in J/m²", "methods_and_checks": ["Single points, in VASP unless another code is named, on r²SCAN+rVV10 structures that the learned potential PET-MAD searched, at 0 K with static nuclei. One-shot HSE06 is HSE06's energy and levels on r²SCAN+rVV10's orbitals, without self-consistency. r²SCAN+rVV10's bare surface energies, as means over Wulff shapes, against 17 measured on oxides, nearly all by calorimetry on powders: 28% off on average (our mark is 25%), and 7 are too large in size; the changes between them are 79% off (mark 50%), and 37 of 49 go the right way. This missed our marks. The measurements disagree too: monoclinic ZrO2 has 3.45 J/m² by its heat of solution (Radha et al., 2009), and 1.93 by that of adsorbing water (Drazin and Castro, 2015). r²SCAN+rVV10's shifts of the outer atoms, against 18 from diffraction on TiO2, Al2O3, MgO and ZnO: 64% off on average (our mark is 40%), and 12 are too large in size; 16 of 18 have the right sign. This missed our marks. A search with twice the effort, from another seed, found a lower form, by over 0.02 J/m², in 0 of 40 bare films that keep their phase. The largest gain was 0.00 J/m², or 0% of their mean surface energy. The records give the forms so found, but a film with no such start may have missed as much."], "members": [{"member": "3 layers", "note": "A film that we count as having left this phase is 0.75 J/m² lower in r²SCAN+rVV10. Any faces with which it leaves its phase are passed over, so its faces needn't be those that it has at other thicknesses.", "r²SCAN+rVV10": 2.135, "r²SCAN": 1.918, "PBEsol": 1.825, "LDA": 2.096, "one-shot HSE06": 1.791, "HSE06": 1.79}, {"member": "5 layers", "r²SCAN+rVV10": 1.912, "r²SCAN": 1.681, "PBEsol": 1.599, "LDA": 1.858, "one-shot HSE06": 1.557, "HSE06": 1.558}, {"member": "7 layers", "r²SCAN+rVV10": 1.926, "r²SCAN": 1.694, "PBEsol": 1.609, "LDA": 1.86, "one-shot HSE06": 1.572, "HSE06": 1.573}, {"member": "8 layers", "r²SCAN+rVV10": 1.929, "r²SCAN": 1.696, "PBEsol": 1.61, "LDA": 1.858, "one-shot HSE06": 1.574, "HSE06": 1.575}, {"member": "12 layers", "r²SCAN+rVV10": 1.937, "r²SCAN": 1.702, "PBEsol": 1.612, "LDA": 1.855, "one-shot HSE06": 1.575}], "agreement": {"margin": 0.02, "all methods": {"on_each_member's_sign": {"agree": 5, "disagree": 0}, "on_each_pair's_order": {"agree": 4, "disagree": 0, "too_close_to_tell": 6}}, "r²SCAN against r²SCAN+rVV10": {"on_each_member's_sign": {"agree": 5, "disagree": 0}, "on_each_pair's_order": {"agree": 5, "disagree": 0, "too_close_to_tell": 5}, "mean_difference": -0.23, "mean_absolute_difference_as_percent_of_the_mean_size": 11.7, "mean_absolute_difference_in_changes_between_members_as_percent_of_their_mean_size": 8.3}, "PBEsol against r²SCAN+rVV10": {"on_each_member's_sign": {"agree": 5, "disagree": 0}, "on_each_pair's_order": {"agree": 4, "disagree": 0, "too_close_to_tell": 6}, "mean_difference": -0.317, "mean_absolute_difference_as_percent_of_the_mean_size": 16.1, "mean_absolute_difference_in_changes_between_members_as_percent_of_their_mean_size": 7.9}, "LDA against r²SCAN+rVV10": {"on_each_member's_sign": {"agree": 5, "disagree": 0}, "on_each_pair's_order": {"agree": 4, "disagree": 0, "too_close_to_tell": 6}, "mean_difference": -0.0624, "mean_absolute_difference_as_percent_of_the_mean_size": 3.2, "mean_absolute_difference_in_changes_between_members_as_percent_of_their_mean_size": 22.5}, "one-shot HSE06 against r²SCAN+rVV10": {"on_each_member's_sign": {"agree": 5, "disagree": 0}, "on_each_pair's_order": {"agree": 4, "disagree": 0, "too_close_to_tell": 6}, "mean_difference": -0.354, "mean_absolute_difference_as_percent_of_the_mean_size": 18.0, "mean_absolute_difference_in_changes_between_members_as_percent_of_their_mean_size": 8.1}, "HSE06 against r²SCAN+rVV10": {"on_each_member's_sign": {"agree": 4, "disagree": 0}, "on_each_pair's_order": {"agree": 3, "disagree": 0, "too_close_to_tell": 3}, "mean_difference": -0.351, "mean_absolute_difference_as_percent_of_the_mean_size": 17.8, "mean_absolute_difference_in_changes_between_members_as_percent_of_their_mean_size": 4.2}}}, {"quantity": "the film's energy over the compound's usual crystal, in meV per cation", "methods_and_checks": ["Single points, in VASP unless another code is named, on r²SCAN+rVV10 structures that the learned potential PET-MAD searched, at 0 K with static nuclei. One-shot HSE06 is HSE06's energy and levels on r²SCAN+rVV10's orbitals, without self-consistency. r²SCAN+rVV10's bare surface energies, as means over Wulff shapes, against 17 measured on oxides, nearly all by calorimetry on powders: 28% off on average (our mark is 25%), and 7 are too large in size; the changes between them are 79% off (mark 50%), and 37 of 49 go the right way. This missed our marks. The measurements disagree too: monoclinic ZrO2 has 3.45 J/m² by its heat of solution (Radha et al., 2009), and 1.93 by that of adsorbing water (Drazin and Castro, 2015). r²SCAN+rVV10's shifts of the outer atoms, against 18 from diffraction on TiO2, Al2O3, MgO and ZnO: 64% off on average (our mark is 40%), and 12 are too large in size; 16 of 18 have the right sign. This missed our marks. A search with twice the effort, from another seed, found a lower form, by over 0.02 J/m², in 0 of 40 bare films that keep their phase. The largest gain was 0.00 J/m², or 0% of their mean surface energy. The records give the forms so found, but a film with no such start may have missed as much."], "members": [{"member": "3 layers", "note": "A film that we count as having left this phase is 0.75 J/m² lower in r²SCAN+rVV10. Any faces with which it leaves its phase are passed over, so its faces needn't be those that it has at other thicknesses.", "r²SCAN+rVV10": 1843.7, "r²SCAN": 1656.5, "PBEsol": 1576.1, "LDA": 1810.6, "one-shot HSE06": 1546.8, "HSE06": 1546.1}, {"member": "5 layers", "r²SCAN+rVV10": 990.7, "r²SCAN": 871.3, "PBEsol": 828.8, "LDA": 962.9, "one-shot HSE06": 806.9, "HSE06": 807.4}, {"member": "7 layers", "r²SCAN+rVV10": 713.0, "r²SCAN": 627.0, "PBEsol": 595.8, "LDA": 688.6, "one-shot HSE06": 582.1, "HSE06": 582.3}, {"member": "8 layers", "r²SCAN+rVV10": 624.8, "r²SCAN": 549.2, "PBEsol": 521.4, "LDA": 601.9, "one-shot HSE06": 509.8, "HSE06": 510.0}, {"member": "12 layers", "r²SCAN+rVV10": 418.2, "r²SCAN": 367.5, "PBEsol": 348.1, "LDA": 400.6, "one-shot HSE06": 340.1}], "agreement": {"margin": 3.0, "all methods": {"on_each_member's_sign": {"agree": 5, "disagree": 0}, "on_each_pair's_order": {"agree": 10, "disagree": 0}}, "r²SCAN against r²SCAN+rVV10": {"on_each_member's_sign": {"agree": 5, "disagree": 0}, "on_each_pair's_order": {"agree": 10, "disagree": 0}, "mean_difference": -104.0, "mean_absolute_difference_as_percent_of_the_mean_size": 11.3, "mean_absolute_difference_in_changes_between_members_as_percent_of_their_mean_size": 9.8}, "PBEsol against r²SCAN+rVV10": {"on_each_member's_sign": {"agree": 5, "disagree": 0}, "on_each_pair's_order": {"agree": 10, "disagree": 0}, "mean_difference": -144.0, "mean_absolute_difference_as_percent_of_the_mean_size": 15.7, "mean_absolute_difference_in_changes_between_members_as_percent_of_their_mean_size": 14.1}, "LDA against r²SCAN+rVV10": {"on_each_member's_sign": {"agree": 5, "disagree": 0}, "on_each_pair's_order": {"agree": 10, "disagree": 0}, "mean_difference": -25.2, "mean_absolute_difference_as_percent_of_the_mean_size": 2.7, "mean_absolute_difference_in_changes_between_members_as_percent_of_their_mean_size": 1.1}, "one-shot HSE06 against r²SCAN+rVV10": {"on_each_member's_sign": {"agree": 5, "disagree": 0}, "on_each_pair's_order": {"agree": 10, "disagree": 0}, "mean_difference": -161.0, "mean_absolute_difference_as_percent_of_the_mean_size": 17.5, "mean_absolute_difference_in_changes_between_members_as_percent_of_their_mean_size": 15.7}, "HSE06 against r²SCAN+rVV10": {"on_each_member's_sign": {"agree": 4, "disagree": 0}, "on_each_pair's_order": {"agree": 6, "disagree": 0}, "mean_difference": -182.0, "mean_absolute_difference_as_percent_of_the_mean_size": 17.4, "mean_absolute_difference_in_changes_between_members_as_percent_of_their_mean_size": 15.3}}}, {"quantity": "the film's gap, in eV", "methods_and_checks": ["Single points, in VASP unless another code is named, on r²SCAN+rVV10 structures that the learned potential PET-MAD searched, at 0 K with static nuclei. One-shot HSE06 is HSE06's energy and levels on r²SCAN+rVV10's orbitals, without self-consistency. The crystals' ionisation energies in HSE06, one-shot or self-consistent, against 9 from photoemission on oxides and GaN: 7% off on average (our mark is 10%), and 3 are too large in size; the changes between them are 71% off (mark 50%), and 24 of 27 go the right way. This missed our marks. A search with twice the effort, from another seed, found a lower form, by over 0.02 J/m², in 0 of 40 bare films that keep their phase. The largest gain was 0.00 J/m², or 0% of their mean surface energy. The records give the forms so found, but a film with no such start may have missed as much. One-shot gaps are wider than self-consistent ones by 10% in TiO2, 32% in CeO2, and within 5% of them in our other compounds that had both."], "members": [{"member": "3 layers", "note": "A film that we count as having left this phase is 0.75 J/m² lower in r²SCAN+rVV10. Any faces with which it leaves its phase are passed over, so its faces needn't be those that it has at other thicknesses.", "r²SCAN+rVV10": 3.87, "one-shot HSE06": 5.1, "HSE06": 4.97}, {"member": "5 layers", "r²SCAN+rVV10": 4.43, "one-shot HSE06": 5.65, "HSE06": 5.55}, {"member": "7 layers", "r²SCAN+rVV10": 4.44, "one-shot HSE06": 5.65, "HSE06": 5.54}, {"member": "8 layers", "r²SCAN+rVV10": 4.39, "one-shot HSE06": 5.59, "HSE06": 5.47}, {"member": "12 layers", "r²SCAN+rVV10": 4.27, "one-shot HSE06": 5.44}], "agreement": {"margin": 0.05, "all methods": {"on_each_member's_sign": {"agree": 5, "disagree": 0}, "on_each_pair's_order": {"agree": 7, "disagree": 0, "too_close_to_tell": 3}}, "one-shot HSE06 against r²SCAN+rVV10": {"on_each_member's_sign": {"agree": 5, "disagree": 0}, "on_each_pair's_order": {"agree": 7, "disagree": 0, "too_close_to_tell": 3}, "mean_difference": 1.21, "mean_absolute_difference_as_percent_of_the_mean_size": 28.2, "mean_absolute_difference_in_changes_between_members_as_percent_of_their_mean_size": 10.8}, "HSE06 against r²SCAN+rVV10": {"on_each_member's_sign": {"agree": 4, "disagree": 0}, "on_each_pair's_order": {"agree": 3, "disagree": 0, "too_close_to_tell": 3}, "mean_difference": 1.1, "mean_absolute_difference_as_percent_of_the_mean_size": 25.7, "mean_absolute_difference_in_changes_between_members_as_percent_of_their_mean_size": 6.9}}}, {"quantity": "the crystal's ionisation energy through the film's faces, as their mean, in eV", "methods_and_checks": ["Single points, in VASP unless another code is named, on r²SCAN+rVV10 structures that the learned potential PET-MAD searched, at 0 K with static nuclei. One-shot HSE06 is HSE06's energy and levels on r²SCAN+rVV10's orbitals, without self-consistency. The crystals' ionisation energies in HSE06, one-shot or self-consistent, against 9 from photoemission on oxides and GaN: 7% off on average (our mark is 10%), and 3 are too large in size; the changes between them are 71% off (mark 50%), and 24 of 27 go the right way. This missed our marks. A search with twice the effort, from another seed, found a lower form, by over 0.02 J/m², in 0 of 40 bare films that keep their phase. The largest gain was 0.00 J/m², or 0% of their mean surface energy. The records give the forms so found, but a film with no such start may have missed as much. One-shot gaps are wider than self-consistent ones by 10% in TiO2, 32% in CeO2, and within 5% of them in our other compounds that had both."], "members": [{"member": "3 layers", "note": "A film that we count as having left this phase is 0.75 J/m² lower in r²SCAN+rVV10. Any faces with which it leaves its phase are passed over, so its faces needn't be those that it has at other thicknesses.", "r²SCAN+rVV10": 7.57, "one-shot HSE06": 8.31, "HSE06": 8.31}, {"member": "5 layers", "r²SCAN+rVV10": 6.46, "one-shot HSE06": 7.19, "HSE06": 7.13}, {"member": "7 layers", "r²SCAN+rVV10": 6.23, "one-shot HSE06": 6.96, "HSE06": 6.89}, {"member": "8 layers", "r²SCAN+rVV10": 6.2, "one-shot HSE06": 6.93, "HSE06": 6.85}, {"member": "12 layers", "r²SCAN+rVV10": 6.16, "one-shot HSE06": 6.9}], "agreement": {"margin": 0.05, "all methods": {"on_each_member's_sign": {"agree": 5, "disagree": 0}, "on_each_pair's_order": {"agree": 8, "disagree": 0, "too_close_to_tell": 2}}, "one-shot HSE06 against r²SCAN+rVV10": {"on_each_member's_sign": {"agree": 5, "disagree": 0}, "on_each_pair's_order": {"agree": 8, "disagree": 0, "too_close_to_tell": 2}, "mean_difference": 0.734, "mean_absolute_difference_as_percent_of_the_mean_size": 11.3, "mean_absolute_difference_in_changes_between_members_as_percent_of_their_mean_size": 1.0}, "HSE06 against r²SCAN+rVV10": {"on_each_member's_sign": {"agree": 4, "disagree": 0}, "on_each_pair's_order": {"agree": 5, "disagree": 0, "too_close_to_tell": 1}, "mean_difference": 0.68, "mean_absolute_difference_as_percent_of_the_mean_size": 10.3, "mean_absolute_difference_in_changes_between_members_as_percent_of_their_mean_size": 6.5}}}, {"quantity": "the mean surface stress, in N/m", "methods_and_checks": ["Single points, in VASP unless another code is named, on r²SCAN+rVV10 structures that the learned potential PET-MAD searched, at 0 K with static nuclei. One-shot HSE06 is HSE06's energy and levels on r²SCAN+rVV10's orbitals, without self-consistency. It hasn't been checked against measurements. A search with twice the effort, from another seed, found a lower form, by over 0.02 J/m², in 0 of 40 bare films that keep their phase. The largest gain was 0.00 J/m², or 0% of their mean surface energy. The records give the forms so found, but a film with no such start may have missed as much."], "members": [{"member": "3 layers", "note": "A film that we count as having left this phase is 0.75 J/m² lower in r²SCAN+rVV10. Any faces with which it leaves its phase are passed over, so its faces needn't be those that it has at other thicknesses.", "r²SCAN+rVV10": 0.66}, {"member": "5 layers", "r²SCAN+rVV10": 1.04}, {"member": "7 layers", "r²SCAN+rVV10": 0.85}, {"member": "8 layers", "r²SCAN+rVV10": 0.72}, {"member": "12 layers", "r²SCAN+rVV10": 0.42}]}]}